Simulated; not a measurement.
{"formula": "TiAl12", "space_group": "Im-3", "property": "plasma frequency and Fermi velocity", "method": {"name": "r²SCAN", "program": "The DFT code and BoltzTraP2 26.3.1", "known_error": "In our tests on 28 metals, its plasma frequencies missed the measured ones by 13% in the median and were mostly too high, most of all in the magnets Fe and FeSn, at 1.7 and 2.6 times the measured."}, "notes": ["BoltzTraP2 interpolated the bands from 923 irreducible k-points. The sums over the Fermi surface are at 300 K, without spin–orbit coupling. The plasma frequency is Drude's, unscreened. All electrons are taken to have one mean free path λ, which isn't calculated. Correlations that make electrons heavier are left out."], "values": {"plasma_frequency_eV": 4.17, "rms_fermi_velocity_1e5_m_per_s": 4.18, "resistivity_times_mean_free_path_1e-16_ohm_m2": 12.8}, "structure": {"cell": {"a": 7.599}, "sites": [["Ti", "2a", 0, 0, 0], ["Al", "24g", 0, 0.1876, 0.3077]], "relaxed_in": "r²SCAN", "starting_structure": "a calculated one, made by putting other elements into a structure from the Materials Project or the Crystallography Open Database and relaxing it with the learned potential PET-OMat"}, "ground_state": {"method": "r²SCAN", "program": "dft", "energy_above_hull_meV_per_atom": 80, "magnetic_order": "none"}, "notes_on_the_results": {"notes": ["On their own k-mesh, these sums have 0.64 states per eV and atom at the Fermi level."]}, "run_times": {"this_property": ["r²SCAN single point with band energies, 2 runs (13 atoms, 6×6×6 k-mesh): 8 s (bands at 24 k-points) and 10 s (bands at 57 k-points) on 4 vCPUs (AMD EPYC).", "r²SCAN single point with band energies, 7 runs (13 atoms, 6×6×6 k-mesh): from 7 s (bands at 148 k-points) to 17 s (bands at 923 k-points) on 16 vCPUs (AMD EPYC), summing to 68 s.", "BoltzTraP2, band interpolation and Boltzmann transport, 5 runs (13 atoms, 6 bands): from 5 s (24 irreducible k-points) to 14 s (923 irreducible k-points) on 4 vCPUs (AMD EPYC), summing to 40 s.", "Together these used 22 vCPU-minutes."]}}